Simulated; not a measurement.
{"formula": "Lu0.75Bi0.25VO4", "space_group": "I4_1/a", "property": "random alloy", "of": {"alloy": "Lu1-xBixVO4", "x": 0.25}, "method": {"name": "r²SCAN on a special quasirandom cell of 120 atoms, at 0 K and without the entropy of mixing; the gap is HSE06's without spin–orbit coupling, self-consistent on one k-point, plus what a dense mesh adds in the end members, and with degenerate band edges averaged", "program": "The DFT code, and icet 4.0 for the arrangement", "known_error": "In our tests on 25 oxides of early transition metals to which it gave 2 to 4 eV, HSE06 missed the measured gap, mostly an edge of absorption, by 0.4 eV on average, and was usually too wide."}, "notes": ["In our tests two codes' mixing energies differed by up to 1.3 meV per atom, which here would be 0.04 eV in the interaction parameter.", "The distances are means over each shared site's 8 nearest atoms.", "Coordinates of k are in the reciprocal axes of the conventional cell."], "values": {"band_gap_eV": 3.68, "band_gap_with_spin_orbit_eV": null, "gap_type": null, "bowing_at_this_x_eV": null, "end_members_gaps_in_this_structure_eV": {"LuVO4": 4.18, "BiVO4": 3.29}, "mixing_energy_meV_per_atom": 5.2, "interaction_parameter_eV_per_shared_site": 0.167, "formation_energy_eV_per_atom": -2.944, "density_g_per_cm3": 7.09, "volume_Å3_per_atom": 11.65, "volume_above_vegards_law_percent": 0.0, "mean_nearest_neighbour_distances_Å": {"Lu–O": 2.33, "Bi–O": 2.42}}, "structure": {"origin_choice": 2, "cell": {"a": 5.007, "c": 11.149}, "sites": [[{"Lu": 0.75, "Bi": 0.25}, "4a", 0, 0.25, 0.125], ["V", "4b", 0, 0.25, 0.625], ["O", "16f", 0.1476, 0.0041, 0.2945]], "relaxed_in": "r²SCAN", "starting_structure": "one between the relaxed LuVO4 and BiVO4, both begun in the structure of LuVO4, which is a calculated one from the Materials Project"}, "ground_state": {"method": "r²SCAN", "program": "dft", "energy_above_hull_meV_per_atom": 21}, "notes_on_the_results": {"notes": ["The valence top has only 21% of its weight near k = (0.09, 0.5, 0) and the conduction bottom has only 22% of its weight at zone-boundary point k = (0.5, 0, 0.5), unlike an end member's, so the gap counts as neither direct nor indirect. It may be narrower in a larger cell.", "The gap with spin–orbit coupling has no value, since the conduction bottom's levels lie 0.08 eV apart in this cell, and the coupling moves them differently. Taken as it stands, the coupling's change of −0.10 eV would give 3.58 eV.", "The bowing has no value, since a band edge is unlike the end members'. Taken as they stand, the gaps would give 5.01 eV.", "That figure is of the gap from near k = (0.09, 0.5, 0) to zone-boundary point k = (0.5, 0, 0.5), which is 5.00 eV in LuVO4 and 3.44 in BiVO4.", "Among measured and predicted phases the hull is of LuVO4 (I4_1/amd) and BiVO4 (I4_1/a), and lies 16 meV per atom below the end members in this structure, from which the mixing energy is taken.", "The structure is the supercell's average, in LuVO4's symmetry, and the atoms lie up to 0.12 Å from its sites. A learned potential took the relaxation's first steps, and DFT finished it.", "The formation energy is relative to hcp Lu (ferromagnetic in r²SCAN, unlike the real metal; the moments lower that metal by about 25 meV per Lu atom), rhombohedral Bi, bcc V and O₂ molecules."]}, "run_times": {"this_property": ["r²SCAN single point, 2 runs (12 atoms): 8 s (288 k-points) and 9 s (75 k-points, spin-polarised) on 4 vCPUs.", "r²SCAN relaxation (12 atoms, 75 k-points, 6 steps): 7 s on 4 vCPUs (AMD EPYC).", "r²SCAN single point with band energies, 2 runs (12 atoms, 75 k-points): 4 s (bands at 3 k-points) and 7 s (bands at 80 k-points) on 4 vCPUs (AMD EPYC).", "The learned potential PET-OMat, first guess at the structure, which DFT may not use (12 atoms): 9 s on 4 vCPUs (Intel Xeon).", "r²SCAN single point, 5 runs (12 atoms): from 9 s (75 k-points, spin-polarised) to 12 s (256 k-points) on 4 vCPUs (Intel Xeon), summing to 52 s.", "r²SCAN relaxation, 3 runs (12 atoms): from 7 s (36 k-points, 2 steps) to 13 s (75 k-points, 7 steps) on 4 vCPUs (Intel Xeon), summing to 31 s.", "r²SCAN relaxation (120 atoms, 2×2×2 k-mesh, 4 steps): 3.5 min on 16 vCPUs (Intel Xeon).", "r²SCAN single point with band energies, 5 runs (12 atoms): from 5 s (10 k-points, bands at 5 k-points) to 12 s (75 k-points, bands at 60 k-points) on 4 vCPUs (Intel Xeon), summing to 45 s.", "r²SCAN single point with band energies (120 atoms, 1 k-point, bands at 15 k-points): 3.1 min on 16 vCPUs (Intel Xeon).", "The learned potential PET-MAD, relaxations of the shaken end members, with the choice of their supercell (120 atoms): 59 s on 4 vCPUs (AMD EPYC).", "HSE06 single point with band energies, 4 runs (12 atoms, bands at 5 k-points): from 19 s (75 k-points) to 29 s (10 k-points) on 16 vCPUs (Intel Xeon), summing to 1.7 min.", "icet and the learned potential PET-MAD, search for a special quasirandom structure, and its relaxation to start DFT from (120 atoms): 68 s on 4 vCPUs (AMD EPYC).", "r²SCAN+SOC single point with band energies, 2 runs (12 atoms, 10 k-points, bands at 5 k-points): 12 to 14 s each on 4 vCPUs (Intel Xeon).", "r²SCAN+SOC single point with band energies (120 atoms, 1 k-point, bands at 2 k-points): 3.2 min on 16 vCPUs (Intel Xeon).", "HSE06 single point with unfolded bands (120 atoms, 1 k-point, bands at 5 k-points): 71 min on 16 vCPUs (Intel Xeon).", "Together these used 22 vCPU-hours.", "Its runs, timed or not, include those on its pure end members."]}}